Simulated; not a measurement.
{"formula": "WPd6Zn", "space_group": "P4/mmm", "property": "plasma frequency and Fermi velocity", "method": {"name": "r²SCAN", "program": "The DFT code and BoltzTraP2 26.3.1", "known_error": "In our tests on 28 metals, its plasma frequencies missed the measured ones by 13% in the median and were mostly too high, most of all in the magnets Fe and FeSn, at 1.7 and 2.6 times the measured."}, "notes": ["BoltzTraP2 interpolated the bands from 1092 irreducible k-points. The sums over the Fermi surface are at 300 K, without spin–orbit coupling. The plasma frequency is Drude's, unscreened. All electrons are taken to have one mean free path λ, which isn't calculated. Correlations that make electrons heavier are left out."], "structure": {"cell": {"a": 3.888, "c": 7.774}, "sites": [["W", "1a", 0, 0, 0], ["Pd", "1c", 0.5, 0.5, 0], ["Pd", "1d", 0.5, 0.5, 0.5], ["Pd", "4i", 0, 0.5, 0.2437], ["Zn", "1b", 0, 0, 0.5]], "relaxed_in": "r²SCAN", "starting_structure": "a calculated one from the Alexandria database"}, "values": {"plasma_frequency_eV": 2.51, "rms_fermi_velocity_1e5_m_per_s": 3.15, "resistivity_times_mean_free_path_1e-16_ohm_m2": 28.6, "lowest_plasma_frequency_eV": 1.86, "highest_plasma_frequency_eV": 2.78, "resistivity_times_mean_free_path_along_best_axis_1e-16_ohm_m2": 23.5, "resistivity_times_mean_free_path_along_worst_axis_1e-16_ohm_m2": 50.2}, "ground_state": {"method": "r²SCAN", "program": "dft", "energy_above_hull_meV_per_atom": 16, "magnetic_order": "none"}, "notes_on_the_results": {"notes": ["The plasma frequency is 2.78 eV in the ab plane and 1.86 along c, with a root mean square of 2.51. On their own k-mesh, these sums have 0.36 states per eV and atom at the Fermi level.", "The resistivity times λ is 23.5 × 10⁻¹⁶ Ω m² in the ab plane and 50.2 along c, with a harmonic mean of 28.6."]}, "run_times": {"this_property": ["r²SCAN single point with band energies, 2 runs (8 atoms, 384 k-points): 16 s (bands at 72 k-points) and 17 s (bands at 175 k-points) on 4 vCPUs (AMD EPYC).", "r²SCAN single point with band energies, 5 runs (8 atoms, 384 k-points): from 7 s (bands at 405 k-points) to 19 s (bands at 1,092 k-points) on 16 vCPUs (AMD EPYC), summing to 63 s.", "BoltzTraP2, band interpolation and Boltzmann transport, 4 runs (8 atoms, 7 bands): from 4 s (72 irreducible k-points) to 13 s (1,092 irreducible k-points) on 4 vCPUs (AMD EPYC), summing to 28 s.", "Together these used 21 vCPU-minutes."]}}